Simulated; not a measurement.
{"formula": "Ba3Ge6O12N2", "space_group": "P-3", "property": "large polarons", "method": {"name": "r²SCAN, by Fröhlich's model and Feynman's solution of it, from the band masses, the Born charges and the vibrations at Γ", "program": "dft", "known_error": "In our tests on six simple semiconductors and halides, the electrons' coupling lay within 20% of the value that follows from measurements in five (listed by Devreese, arXiv:cond-mat/0004497) and was half of it in CuCl (whose measured phonon we took from memory), and holes, edges of d or f bands and compounds of Pb, Bi or Po weren't tested."}, "notes": ["Masses are in electron masses, at the polar phonons' energy from each band edge, and α is the Fröhlich coupling. The model leaves out short-range forces, which can trap a carrier whatever its α.", "The remaining notes are on the crystal's structure and ground state.", "The gap in r²SCAN is typically 20 to 30% too narrow, by our tests."], "values": {"electron_frohlich_coupling": 2.72, "electron_polaron_binding_meV": 117, "electron_polaron_mass_m_e": 0.72, "hole_frohlich_coupling": 6.7, "hole_polaron_binding_meV": null, "hole_polaron_mass_m_e": null, "mean_longitudinal_polar_phonon_meV": 41}, "structure": {"cell": {"a": 7.774, "c": 6.648}, "sites": [["Ba", "1a", 0, 0, 0], ["Ba", "2d", "1/3", "2/3", 0.1062], ["Ge", "6g", 0.1624, 0.4035, 0.6176], ["O", "6g", 0.0218, 0.3168, 0.3913], ["O", "6g", 0.0469, 0.3571, 0.8454], ["N", "2d", "1/3", "2/3", 0.5621]], "relaxed_in": "r²SCAN", "starting_structure": "a guess, made by putting other elements into another crystal's structure, and relaxing or resizing it with learned potentials"}, "ground_state": {"method": "r²SCAN", "program": "dft", "energy_above_hull_meV_per_atom": 0, "magnetic_order": "none"}, "notes_on_the_results": {"notes": ["ε∞ is 3.31 and ε₀ is 11.9, and 1/ε∞ − 1/ε₀, as a mean over directions, is 0.216. The longitudinal polar modes that screen most lie between 11 and 105 meV. One mean stands for them only roughly.", "Electrons, at Γ: the conductivity mass is 0.41, and α uses ⟨√m⟩² = 0.41. Summed over the polar modes, α is 2.72, and with a mean phonon of 41 meV the length √(ħ/2mω) is 15.0 Å. The polaron is bound by 117 meV, and its mass is 0.72.", "Holes, at A: the conductivity mass is 2.5, and α uses ⟨√m⟩² = 2.5. Summed over the polar modes, α is 6.70, and with a mean phonon of 41 meV the length √(ħ/2mω) is 6.1 Å. The polaron is bound by 318 meV, and its mass is 31. The polaron's binding and mass count as no value, since so strongly coupled a carrier may well trap itself and hop, which a large polaron's model doesn't describe."]}, "run_times": {"this_property": ["r²SCAN DFPT Γ-point phonons, permittivity and Born charges with their ground state (23 atoms, 36 k-points, further k-points of its own for the field's response): 48 s on 16 vCPUs (AMD EPYC).", "r²SCAN single point with band energies, 2 runs (23 atoms, 36 k-points, bands at 77 k-points): 16 to 17 s each on 16 vCPUs (AMD EPYC).", "r²SCAN single point with band energies, 3 runs (23 atoms, 36 k-points): from 13 s (bands at 7 k-points) to 18 s (bands at 15 k-points) on 4 vCPUs (AMD EPYC), summing to 47 s.", "Together these used 25 vCPU-minutes."]}}